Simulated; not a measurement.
{"material": "SrZrO₃/LaScO₃ on KTaO₃(001)", "family": "junctions of perovskite oxides", "design": {"substrate": "KTaO3", "face": "001", "first": "SrZrO3", "second": "LaScO3"}, "junction": "SrZrO₃/LaScO₃ on KTaO₃(001)", "structure": "perovskite", "substrate": "KTaO₃", "face": "(001)", "method": {"program": "dft", "version": "0.2.0 for most permittivities and relaxations of superlattices", "settings": "PAW at 520 eV. Each layer is relaxed in r²SCAN as a strained bulk crystal. Its band edges are those of a dielectric-dependent hybrid, which is PBE0 with its share of exact exchange set once to the inverse of the layer's electronic permittivity in r²SCAN. r²SCAN adds the shifts from a finer k-mesh and from spin–orbit coupling. The potentials at the atoms of an r²SCAN superlattice line up the two layers, whose middles are held while the interfaces relax, and the barriers are the mean of its two interfaces'."}, "check_against_measurements": {"summary": "The barrier for holes was compared with five measured junctions (Schafranek et al., 2011; Treske et al., 2015; Baniecki et al., 2017; Kim et al., 2019; Hoffmann et al., 2026), which are too few for a verdict. Two of the five are photoemission values that their authors think 0.3 and 0.4 eV too small, and two more junctions were left out since laboratories disagree. Its mean error was 0.58 eV in a value, more than the measured values' mean size of 0.34 eV, and 0.43 eV in a change between two junctions, which beats predicting no change (0.73 eV) only through one of the five. Two barriers calculated as 1.1 eV were measured as 0.16 and 0.30 eV, and one calculated as −0.54 eV as 0.15 eV. HSE06, which hadn't been chosen beforehand, did better on the same five, with 0.37 eV in a value and 0.16 eV in a change. The barrier for electrons did worse than predicting no change, with a mean error of 1.2 eV on six junctions, whose values were derived from valence offsets and gaps, or from tunnelling fits that their authors call underestimates (Kim et al., 2017 and 2019; Cho et al., 2021). Alloys and the gaps are unchecked.", "properties": {"barrier for holes": {"bar": "missed, with too few cases, an error in a change of 0.43 eV, against a bar of 0.35 and 0.73 for predicting no change, and an error in a value of 0.58 eV, against a bar of 0.17", "least_change_taken_as_resolved": "0.75 eV"}}, "failed": {"barrier for electrons": "an error in a change of 0.83 eV, against a bar of 0.13 and 0.27 for predicting no change"}}, "warnings": "An alloy is one small ordered cell, the interfaces are undoped, and the atoms don't vibrate. Whether a layer could be grown, or would relax its strain, separate or take another structure, is untested. Each bulk layer keeps a centre of inversion, so a ferroelectric is calculated unpolarised. The superlattice's free planes can polarise. In five junctions with a titanate, barring their moves in the plane changed the r²SCAN line-up by up to 0.05 eV. Relaxed in the DFT code's r²SCAN, eleven alloys' lattice constants lay from 0.1% below to 0.8% above the interpolated ones, so an alloy's strains can be out by that much. Two B cations in equal amounts are in rock-salt order, whose gap may be far from a random alloy's. The layers share an AO plane at one interface and a BO₂ plane at the other, and the barriers are the mean of the two. Those planes leave no charge even where the cations' valences differ, so any electron gas is left out.", "definitions": "The barrier for electrons is the second layer's conduction edge less the first's, and that for holes is the first's valence edge less the second's. Of the four methods, the last is the result, and the only one that the check against measurements speaks of. The substrate only sets the lattice in the plane. Strain is positive under tension, against a lattice that in an alloy is interpolated linearly between calculated ones.", "barriers_from_the_first_layer_into_the_second_eV": {"r²SCAN": {"electrons": 0.593, "holes": -0.408}, "HSE06": {"electrons": 0.939, "holes": -0.47}, "dielectric-dependent hybrid": {"electrons": 0.834, "holes": -0.575}, "that hybrid with spin–orbit coupling": {"electrons": 0.862, "holes": -0.558}}, "calculated_alignment": "staggered (type II)", "layers": [{"material": "SrZrO₃", "is_an_ordered_model_of_an_alloy": false, "strains_along_the_cell_vectors_in_the_plane_percent": [-2.91, -2.91], "principal_strains_in_the_plane_percent": [-2.91, -2.91], "strain_along_the_growth_percent": 2.93, "mean_bonds_A": {"Zr–O": 2.08}, "mean_B_O_B_angles_degrees": {"in the plane": 150.8, "across the plane": 175.5}, "electronic_permittivity_r2scan": 4.27, "share_of_exact_exchange": 0.234, "orbitals_of_the_edges_r2scan": {"valence": {"O 2p": 0.988, "Zr 4p": 0.011}, "conduction": {"O 2p": 0.037, "Zr 4d": 0.96}}, "gap_eV": {"r²SCAN": 4.294, "HSE06": 5.346, "dielectric-dependent hybrid": 5.942, "that hybrid with spin–orbit coupling": 5.897}, "structure_before_relaxing_A": {"symbols": ["O", "O", "O", "O", "O", "O", "O", "O", "O", "O", "O", "O", "Zr", "Zr", "Zr", "Zr", "Sr", "Sr", "Sr", "Sr"], "cell": [[5.643, 0.0, 0.0], [0.0, 5.643, 0.0], [0.0, 0.0, 8.366834]], "positions": [[1.269675, 1.551825, -0.209156], [4.091175, 1.269675, 0.209156], [1.551825, 4.373325, -0.209156], [4.373325, 4.091175, 0.209156], [0.28217, 0.0, 2.091708], [2.53933, 2.8215, 2.091708], [1.551825, 1.269675, 4.392573], [4.373325, 1.551825, 3.974261], [1.269675, 4.091175, 4.392573], [4.091175, 4.373325, 3.974261], [-0.28217, 0.0, 6.275125], [3.10367, 2.8215, 6.275125], [0.0, 0.0, 0.0], [2.8215, 2.8215, 0.0], [0.0, 0.0, 4.183417], [2.8215, 2.8215, 4.183417], [2.8215, 0.0, 2.091708], [0.0, 2.8215, 2.091708], [2.8215, 0.0, 6.275125], [0.0, 2.8215, 6.275125]]}, "structure_after_relaxing_A": {"symbols": ["O", "O", "O", "O", "O", "O", "O", "O", "O", "O", "O", "O", "Zr", "Zr", "Zr", "Zr", "Sr", "Sr", "Sr", "Sr"], "cell": [[5.643, 0.0, 0.0], [0.0, 5.643, 0.0], [0.0, -0.013541, 8.460577]], "positions": [[1.044748, 1.763244, 8.408936], [3.866248, 1.044715, 0.051641], [1.776752, 4.584744, 8.408936], [4.598252, 3.866215, 0.051641], [0.083104, -0.003385, 2.115144], [2.738396, 2.818115, 2.115144], [1.776752, 1.037945, 4.28193], [4.598252, 1.770014, 4.178648], [1.044748, 3.859445, 4.28193], [3.866248, 4.591514, 4.178648], [5.559896, -0.010156, 6.345433], [2.904604, 2.811344, 6.345433], [-0.0, -0.0, -0.0], [2.8215, 2.8215, 0.0], [0.0, -0.00677, 4.230289], [2.8215, 2.81473, 4.230289], [2.802171, -0.003385, 2.115144], [0.019329, 2.818115, 2.115144], [2.840829, -0.010156, 6.345433], [-0.019329, 2.811344, 6.345433]]}}, {"material": "LaScO₃", "is_an_ordered_model_of_an_alloy": false, "strains_along_the_cell_vectors_in_the_plane_percent": [-1.57, -1.57], "principal_strains_in_the_plane_percent": [-1.57, -1.57], "strain_along_the_growth_percent": 1.23, "mean_bonds_A": {"Sc–O": 2.09}, "mean_B_O_B_angles_degrees": {"in the plane": 148.6, "across the plane": 149.7}, "electronic_permittivity_r2scan": 4.65, "share_of_exact_exchange": 0.215, "orbitals_of_the_edges_r2scan": {"valence": {"O 2p": 0.959, "La 5p": 0.011, "La 5d": 0.019, "La 4f": 0.006}, "conduction": {"O 2p": 0.025, "Sc 3d": 0.631, "La 5d": 0.108, "La 4f": 0.235}}, "gap_eV": {"r²SCAN": 4.479, "HSE06": 5.815, "dielectric-dependent hybrid": 6.201, "that hybrid with spin–orbit coupling": 6.2}, "structure_before_relaxing_A": {"symbols": ["O", "O", "O", "O", "O", "O", "O", "O", "O", "O", "O", "O", "Sc", "Sc", "Sc", "Sc", "La", "La", "La", "La"], "cell": [[5.643, 0.0, 0.0], [0.0, 5.643, 0.0], [0.0, 0.0, 8.184333]], "positions": [[1.269675, 1.551825, -0.204626], [4.091175, 1.269675, 0.204626], [1.551825, 4.373325, -0.204626], [4.373325, 4.091175, 0.204626], [0.282126, 0.0, 2.046083], [2.539374, 2.8215, 2.046083], [1.269675, 1.551825, 4.296792], [4.091175, 1.269675, 3.887541], [1.551825, 4.373325, 4.296792], [4.373325, 4.091175, 3.887541], [-0.282126, 0.0, 6.13825], [3.103626, 2.8215, 6.13825], [0.0, 0.0, 0.0], [2.8215, 2.8215, 0.0], [0.0, 0.0, 4.092167], [2.8215, 2.8215, 4.092167], [2.8215, 0.0, 2.046083], [0.0, 2.8215, 2.046083], [2.8215, 0.0, 6.13825], [0.0, 2.8215, 6.13825]]}, "structure_after_relaxing_A": {"symbols": ["O", "O", "O", "O", "O", "O", "O", "O", "O", "O", "O", "O", "Sc", "Sc", "Sc", "Sc", "La", "La", "La", "La"], "cell": [[5.643, 0.0, 0.0], [0.0, 5.643, 0.0], [0.0, 0.0, 8.206752]], "positions": [[1.155121, 1.67032, 7.780902], [3.976621, 1.15118, 0.42585], [1.666379, 4.49182, 7.780902], [4.487879, 3.97268, 0.42585], [0.534611, 0.151679, 2.051688], [2.286889, 2.973179, 2.051688], [1.155121, 1.67032, 4.529226], [3.976621, 1.15118, 3.677526], [1.666379, 4.49182, 4.529226], [4.487879, 3.97268, 3.677526], [5.108389, -0.151679, 6.155064], [3.356111, 2.669821, 6.155064], [0.0, 0.0, 0.0], [2.8215, 2.8215, 0.0], [0.0, 0.0, 4.103376], [2.8215, 2.8215, 4.103376], [2.881325, -0.216637, 2.051688], [-0.059825, 2.604863, 2.051688], [2.761675, 0.216637, 6.155064], [0.059825, 3.038137, 6.155064]]}}], "superlattice": {"thicknesses_A": {"LaScO₃": 22.6, "SrZrO₃": 27.5}, "atoms_held": [1, 3, 6, 8, 11, 14, 17, 20, 23, 26, 29, 31, 34, 36, 39, 42, 45, 48, 51, 53, 56, 59, 63, 66, 70, 73, 76, 79, 82, 85, 89, 92, 95, 98, 102, 105, 108, 111, 115, 118], "structure_before_relaxing_A": {"symbols": ["O", "O", "O", "O", "O", "O", "O", "O", "O", "O", "O", "O", "O", "O", "O", "O", "O", "O", "O", "O", "O", "O", "O", "O", "O", "O", "O", "O", "O", "O", "O", "O", "O", "Sc", "Sc", "Sc", "Sc", "Sc", "Sc", "Sc", "Sc", "Sc", "Sc", "Sc", "La", "La", "La", "La", "La", "La", "La", "La", "La", "La", "La", "O", "O", "O", "O", "O", "O", "O", "O", "O", "O", "O", "O", "O", "O", "O", "O", "O", "O", "O", "O", "O", "O", "O", "O", "O", "O", "O", "O", "O", "O", "O", "O", "O", "O", "O", "O", "O", "O", "O", "Zr", "Zr", "Zr", "Zr", "Zr", "Zr", "Zr", "Zr", "Zr", "Zr", "Zr", "Zr", "Zr", "Sr", "Sr", "Sr", "Sr", "Sr", "Sr", "Sr", "Sr", "Sr", "Sr", "Sr", "Sr", "Sr"], "cell": [[5.643, 0.0, 0.0], [0.0, 5.643, 0.0], [0.0, -0.044008, 50.065443]], "positions": [[1.155121, 1.626312, 49.639593], [1.155121, 1.67032, 7.780902], [1.155121, 1.67032, 15.987654], [3.976621, 1.15118, 8.632602], [3.976621, 1.15118, 16.839354], [1.666379, 4.447812, 49.639593], [1.666379, 4.49182, 7.780902], [1.666379, 4.49182, 15.987654], [4.487879, 3.97268, 8.632602], [4.487879, 3.97268, 16.839354], [0.534611, 0.151679, 2.051688], [0.534611, 0.151679, 10.25844], [0.534611, 0.151679, 18.465192], [2.286889, 2.973179, 2.051688], [2.286889, 2.973179, 10.25844], [2.286889, 2.973179, 18.465192], [1.155121, 1.67032, 4.529226], [1.155121, 1.67032, 12.735978], [1.155121, 1.67032, 20.94273], [3.976621, 1.15118, 3.677526], [3.976621, 1.15118, 11.884278], [3.976621, 1.15118, 20.09103], [1.666379, 4.49182, 4.529226], [1.666379, 4.49182, 12.735978], [1.666379, 4.49182, 20.94273], [4.487879, 3.97268, 3.677526], [4.487879, 3.97268, 11.884278], [4.487879, 3.97268, 20.09103], [5.108389, 5.491321, 6.155064], [5.108389, 5.491321, 14.361816], [3.356111, 2.669821, 6.155064], [3.356111, 2.669821, 14.361816], [3.356111, 2.669821, 22.568568], [-0.0, -0.0, -0.0], [-0.0, -0.0, 8.206752], [-0.0, -0.0, 16.413504], [2.8215, 2.8215, 8.206752], [2.8215, 2.8215, 16.413504], [-0.0, -0.0, 4.103376], [-0.0, -0.0, 12.310128], [-0.0, -0.0, 20.51688], [2.8215, 2.8215, 4.103376], [2.8215, 2.8215, 12.310128], [2.8215, 2.8215, 20.51688], [2.881325, 5.426363, 2.051688], [2.881325, 5.426363, 10.25844], [2.881325, 5.426363, 18.465192], [5.583175, 2.604863, 2.051688], [5.583175, 2.604863, 10.25844], [5.583175, 2.604863, 18.465192], [2.761675, 0.216637, 6.155064], [2.761675, 0.216637, 14.361816], [0.059825, 3.038137, 6.155064], [0.059825, 3.038137, 14.361816], [0.059825, 3.038137, 22.568568], [1.044748, 1.7734, 24.632071], [1.044748, 1.759859, 33.092648], [1.044748, 1.746318, 41.553225], [3.866248, 1.04133, 24.735353], [3.866248, 1.027789, 33.19593], [3.866248, 1.014248, 41.656507], [3.866248, 1.044715, 0.051641], [1.776752, 4.5949, 24.632071], [1.776752, 4.581359, 33.092648], [1.776752, 4.567818, 41.553225], [4.598252, 3.86283, 24.735353], [4.598252, 3.849289, 33.19593], [4.598252, 3.835748, 41.656507], [4.598252, 3.866215, 0.051641], [0.083104, -0.00677, 26.798856], [0.083104, -0.020311, 35.259433], [0.083104, -0.033852, 43.72001], [2.738396, 2.81473, 26.798856], [2.738396, 2.801189, 35.259433], [2.738396, 2.787648, 43.72001], [1.776752, 1.03456, 28.965642], [1.776752, 1.021019, 37.426219], [1.776752, 1.007478, 45.886796], [4.598252, 1.766629, 28.86236], [4.598252, 1.753088, 37.322937], [4.598252, 1.739547, 45.783514], [1.044748, 3.85606, 28.965642], [1.044748, 3.842519, 37.426219], [1.044748, 3.828978, 45.886796], [3.866248, 4.588129, 28.86236], [3.866248, 4.574588, 37.322937], [3.866248, 4.561047, 45.783514], [5.559896, -0.0, 22.568568], [5.559896, -0.013541, 31.029145], [5.559896, -0.027082, 39.489722], [5.559896, -0.040623, 47.950299], [2.904604, 2.807959, 31.029145], [2.904604, 2.794418, 39.489722], [2.904604, 2.780877, 47.950299], [-0.0, -0.003385, 24.683712], [-0.0, -0.016926, 33.144289], [-0.0, -0.030467, 41.604866], [2.8215, 2.818115, 24.683712], [2.8215, 2.804574, 33.144289], [2.8215, 2.791033, 41.604866], [2.8215, 2.8215, -0.0], [-0.0, -0.010155, 28.914001], [-0.0, -0.023696, 37.374578], [-0.0, -0.037237, 45.835155], [2.8215, 2.811345, 28.914001], [2.8215, 2.797804, 37.374578], [2.8215, 2.784263, 45.835155], [2.802171, -0.00677, 26.798856], [2.802171, -0.020311, 35.259433], [2.802171, -0.033852, 43.72001], [0.019329, 2.81473, 26.798856], [0.019329, 2.801189, 35.259433], [0.019329, 2.787648, 43.72001], [2.840829, -0.0, 22.568568], [2.840829, -0.013541, 31.029145], [2.840829, -0.027082, 39.489722], [2.840829, -0.040623, 47.950299], [5.623671, 2.807959, 31.029145], [5.623671, 2.794418, 39.489722], [5.623671, 2.780877, 47.950299]]}, "structure_after_relaxing_A": {"symbols": ["O", "O", "O", "O", "O", "O", "O", "O", "O", "O", "O", "O", "O", "O", "O", "O", "O", "O", "O", "O", "O", "O", "O", "O", "O", "O", "O", "O", "O", "O", "O", "O", "O", "Sc", "Sc", "Sc", "Sc", "Sc", "Sc", "Sc", "Sc", "Sc", "Sc", "Sc", "La", "La", "La", "La", "La", "La", "La", "La", "La", "La", "La", "O", "O", "O", "O", "O", "O", "O", "O", "O", "O", "O", "O", "O", "O", "O", "O", "O", "O", "O", "O", "O", "O", "O", "O", "O", "O", "O", "O", "O", "O", "O", "O", "O", "O", "O", "O", "O", "O", "O", "Zr", "Zr", "Zr", "Zr", "Zr", "Zr", "Zr", "Zr", "Zr", "Zr", "Zr", "Zr", "Zr", "Sr", "Sr", "Sr", "Sr", "Sr", "Sr", "Sr", "Sr", "Sr", "Sr", "Sr", "Sr", "Sr"], "cell": [[5.643, 0.0, 0.0], [0.0, 5.643, 0.0], [0.0, -0.044008, 50.065443]], "positions": [[1.056873, 1.723869, 49.839171], [1.155121, 1.67032, 7.780902], [1.152888, 1.671028, 15.984976], [3.976621, 1.15118, 8.632602], [3.97118, 1.148359, 16.844445], [1.777461, 4.5479, 49.846857], [1.666379, 4.49182, 7.780902], [1.664625, 4.492834, 15.988004], [4.487879, 3.97268, 8.632602], [4.486792, 3.973837, 16.851658], [0.50184, 0.143748, 2.059964], [0.534611, 0.151679, 10.25844], [0.525079, 0.154983, 18.466115], [2.330573, 2.945223, 2.049153], [2.286889, 2.973179, 10.25844], [2.294317, 2.963746, 18.461971], [1.154675, 1.672631, 4.520999], [1.155121, 1.67032, 12.735978], [1.10801, 1.697282, 20.903486], [3.975561, 1.153623, 3.67932], [3.976621, 1.15118, 11.884278], [3.971242, 1.155724, 20.107733], [1.671145, 4.493876, 4.515115], [1.666379, 4.49182, 12.735978], [1.608577, 4.442718, 20.884906], [4.486731, 3.970015, 3.678203], [4.487879, 3.97268, 11.884278], [4.473579, 3.969016, 20.154952], [5.107538, 5.488385, 6.15561], [5.108389, 5.491321, 14.361816], [3.356601, 2.669759, 6.156411], [3.356111, 2.669821, 14.361816], [3.283185, 2.741321, 22.616532], [0.03941, -0.019944, -0.041308], [0.0, 0.0, 8.206752], [-0.003721, 0.002945, 16.416139], [2.8215, 2.8215, 8.206752], [2.820707, 2.821432, 16.416552], [-0.007921, -0.003632, 4.100589], [0.0, 0.0, 12.310128], [0.011516, 0.004278, 20.511033], [2.832837, 2.821842, 4.118304], [2.8215, 2.8215, 12.310128], [2.788747, 2.813526, 20.510904], [2.858791, 5.433857, 2.048943], [2.881325, 5.426363, 10.25844], [2.875104, 5.428895, 18.480058], [5.588295, 2.587838, 2.044777], [5.583175, 2.604863, 10.25844], [5.578303, 2.613359, 18.48624], [2.760744, 0.213886, 6.155203], [2.761675, 0.216637, 14.361816], [0.062713, 3.036799, 6.15469], [0.059825, 3.038137, 14.361816], [0.030149, 3.049699, 22.486763], [1.07822, 1.760062, 24.359064], [1.044748, 1.759859, 33.092648], [1.04266, 1.750933, 41.536732], [3.872271, 1.069864, 24.936338], [3.866248, 1.027789, 33.19593], [3.869405, 1.021464, 41.6641], [3.968602, 1.157716, 0.372438], [1.703927, 4.538887, 24.433507], [1.776752, 4.581359, 33.092648], [1.777779, 4.570583, 41.53837], [4.595902, 3.88511, 24.899314], [4.598252, 3.849289, 33.19593], [4.59177, 3.842809, 41.666475], [4.493171, 3.966113, 0.373155], [0.236843, 0.039309, 26.792907], [0.083104, -0.020311, 35.259433], [0.134279, -0.043745, 43.719916], [2.589734, 2.843334, 26.791563], [2.738396, 2.801189, 35.259433], [2.686182, 2.770589, 43.716373], [1.786872, 1.025226, 29.022793], [1.776752, 1.021019, 37.426219], [1.751726, 1.044852, 45.950197], [4.577405, 1.741063, 28.811436], [4.598252, 1.753088, 37.322937], [4.603514, 1.752988, 45.7102], [1.042842, 3.850605, 29.014111], [1.044748, 3.842519, 37.426219], [1.077939, 3.863226, 45.946301], [3.897393, 4.556582, 28.802988], [3.866248, 4.574588, 37.322937], [3.861158, 4.568454, 45.704051], [5.250868, -0.133074, 22.623684], [5.528412, -0.000794, 31.024561], [5.559896, -0.027082, 39.489722], [5.388981, -0.07009, 47.938299], [2.936444, 2.826313, 31.024458], [2.904604, 2.794418, 39.489722], [3.079594, 2.755605, 47.944492], [-0.036185, 0.037854, 24.667934], [0.0, -0.016926, 33.144289], [0.001941, -0.025162, 41.613867], [2.857946, 2.8469, 24.667566], [2.8215, 2.804574, 33.144289], [2.818476, 2.79543, 41.60103], [2.775517, 2.806935, -0.052136], [0.014351, -0.013841, 28.9077], [0.0, -0.023696, 37.374578], [-0.015343, -0.02634, 45.860023], [2.810352, 2.802783, 28.907461], [2.8215, 2.797804, 37.374578], [2.835963, 2.7931, 45.81631], [2.786193, -0.034982, 26.824233], [2.802171, -0.020311, 35.259433], [2.783836, -0.009925, 43.7136], [0.031208, 2.801172, 26.819491], [0.019329, 2.801189, 35.259433], [0.03506, 2.812638, 43.714327], [2.773868, 0.186599, 22.515544], [2.857293, -0.03435, 31.034195], [2.840829, -0.027082, 39.489722], [2.849206, -0.026876, 47.922613], [5.61097, 2.792343, 31.032391], [5.623671, 2.794418, 39.489722], [5.619073, 2.8037, 47.922438]]}}, "run_times": ["r²SCAN relaxation of a strained layer in the DFT code, 4 runs (20 atoms): 38 to 74 s each on 16 vCPUs (AMD EPYC, Intel Xeon).", "r²SCAN bands and permittivity of a strained layer in the DFT code, 2 runs (20 atoms): 112 to 118 s each on 16 vCPUs (Intel Xeon).", "r²SCAN, HSE06, dielectric-dependent hybrid and spin–orbit levels of a strained layer in the DFT code, 2 runs (20 atoms): 118 to 152 s each on 16 vCPUs (AMD EPYC).", "r²SCAN relaxation of the superlattice (120 atoms): 187 s on 16 vCPUs (AMD EPYC)."]}